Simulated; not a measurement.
{"formula": "SnNS", "space_group": "P2_1/c", "property": "effective masses", "method": {"name": "r²SCAN+rVV10 without spin–orbit coupling or phonons, as the bare bands' conductivity masses, averaged over each edge's carriers at 300 K", "program": "The DFT code and BoltzTraP2 26.3.1", "known_error": "In our tests against HSE06 with spin–orbit coupling, r²SCAN's mean masses were 8% off for the electrons of 12 semiconductors and 13% off for the holes of nine, which were mostly too light."}, "notes": ["The layers lie in the bc plane.", "A carrier's mass is the harmonic mean over directions.", "The distance to the next band is the least at one k-point, among the states within 0.1 eV of the edge.", "Spin–orbit coupling on its heavy atoms can change the masses markedly.", "Coordinates of k are in the reciprocal axes of the conventional cell.", "The remaining notes are on the crystal's structure and ground state.", "The gap in r²SCAN+rVV10 is typically 20 to 30% too narrow, by our tests."], "structure": {"cell": {"a": 9.331, "b": 4.037, "c": 8.149, "beta": 102.59}, "sites": [["Sn", "4e", 0.1607, 0.2479, 0.1648], ["N", "4e", 0.514, 0.0841, 0.0539], ["S", "4e", 0.1194, 0.7498, 0.4046]], "relaxed_in": "r²SCAN+rVV10", "starting_structure": "a calculated one from the Alexandria database"}, "values": {"electron_mass_mₑ": 0.29, "electron_masses_by_direction_mₑ": {"along c": 0.19, "along b": 0.21, "normal to the bc plane": 30}, "electron_mass_within_layers_mₑ": 0.2, "electron_density_of_states_mass_mₑ": 1.2, "effective_density_of_conduction_states_at_300_K_per_cm3": 3.1e+19, "conduction_bottom_at": "near k = (0.5, 0.39, 0)", "distance_to_the_next_conduction_band_eV": 0.33, "hole_mass_mₑ": 0.28, "hole_masses_by_direction_mₑ": {"along b": 0.17, "along c": 0.21, "normal to the bc plane": 6.8}, "hole_mass_within_layers_mₑ": 0.19, "hole_density_of_states_mass_mₑ": 1.0, "effective_density_of_valence_states_at_300_K_per_cm3": 2.7e+19, "valence_top_at": "near k = (0.22, 0, 0.23)", "distance_to_the_next_valence_band_eV": 0.09}, "ground_state": {"method": "r²SCAN+rVV10", "program": "dft", "energy_above_hull_meV_per_atom": 65, "magnetic_order": "none"}, "run_times": {"this_property": ["r²SCAN+rVV10 single point with band energies, 6 runs (12 atoms, 36 k-points): from 9 s (bands at 166 k-points) to 21 s (bands at 255 k-points) on 16 vCPUs (AMD EPYC), summing to 90 s.", "r²SCAN+rVV10 single point with band energies (12 atoms, 36 k-points, bands at 1 k-point): 10 s on 4 vCPUs (AMD EPYC).", "BoltzTraP2, band interpolation and Boltzmann transport (12 atoms, 6 bands, 719 irreducible k-points): 41 s on 4 vCPUs (AMD EPYC).", "Together these used 27 vCPU-minutes."]}}